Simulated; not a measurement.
{"formula": "Hf2TiPt4Sb4", "space_group": "I-42m", "property": "Pockels effect", "method": {"name": "r²SCAN perturbation theory for χ⁽²⁾, the Raman tensors, the Born charges and the vibrations at Γ, in a clamped cell at 0 K and at low optical frequency", "program": "The DFT code, with our own scripts for combining those by Veithen, Gonze and Ghosez's formula", "known_error": "In our tests on three crystals whose gaps in r²SCAN are under 1.5 eV, CdSe's r was 0.9 times the measured one, GaAs's 1.4 times, and CuCl's had the wrong sign."}, "notes": ["r is in Voigt's notation, with x, y and z along a, b and c. Symmetry gives the entries that aren't listed, and all change sign in the inverted crystal.", "Each largest value is over all polarisations of the light and directions of the field. The field's sense, which isn't given, is the one that makes r positive, and its parts' signs follow that.", "A field E changes the refractive index n by −n³rE/2.", "The values leave out spin–orbit coupling."], "caution": "The crystal's structure or ground state is in some doubt; see the notes after the results.", "values": {"largest_r_pm_per_V": 1.87, "largest_n3r_pm_per_V": 124, "largest_n3r_over_the_permittivity_along_the_field_pm_per_V": 6.38, "of_the_largest_r": {"light_polarised": "at θ = 53° from z and φ = 45° from x", "field": "at θ = 59° from z and φ = 45° from x", "electrons_part_pm_per_V": 2.51, "ions_part_pm_per_V": -0.65, "clamped_permittivity_along_the_field": 19.4, "vibrations_that_give_most": [{"frequency_cm-1": 170, "part_pm_per_V": -0.29, "kinetic_energy": "47% on Sb and 46% on Pt"}, {"frequency_cm-1": 169, "part_pm_per_V": -0.11, "kinetic_energy": "48% on Pt and 47% on Sb"}, {"frequency_cm-1": 256, "part_pm_per_V": -0.08, "kinetic_energy": "86% on Ti"}]}, "r_pm_per_V": {"r41": 1.66, "r63": 1.53}, "electrons_parts_pm_per_V": {"r41": 2.21, "r63": 2.1}, "ions_parts_pm_per_V": {"r41": -0.55, "r63": -0.58}, "refractive_indices_for_light_polarised": {"across c": 4.082, "along c": 3.982}}, "structure": {"cell": {"a": 6.305, "c": 12.387}, "sites": [["Hf", "4d", 0, 0.5, 0.25], ["Ti", "2a", 0, 0, 0], ["Pt", "8i", 0.2299, 0.2299, 0.1284], ["Sb", "4c", 0, 0.5, 0], ["Sb", "4e", 0, 0, 0.2685]], "relaxed_in": "r²SCAN", "starting_structure": "a calculated one from the Open Quantum Materials Database"}, "ground_state": {"method": "r²SCAN", "program": "dft", "energy_above_hull_meV_per_atom": 4, "magnetic_order": "none"}, "notes_on_the_results": {"notes": ["The electrons' response keeps r²SCAN's own gap, which is about 0.9 eV on its k-mesh, though a mesh can miss the band edges. The cell is clamped, as above its acoustic resonances, so the part that a piezoelectric strain adds is left out.", "The product n³r is largest for about the same light and field as r.", "The ratio of n³r to the clamped permittivity along the field is largest for about the same light and field as r.", "The remaining notes are on the crystal's structure and ground state.", "Without spin–orbit coupling, a narrow gap in r²SCAN of a compound of Sb, Te, Hg or Tl can be too wide as well as too narrow."]}, "run_times": {"this_property": ["r²SCAN DFPT Raman tensors and χ⁽²⁾ with their ground state (11 atoms, 4×4×4 k-mesh, 6×6×6 k-mesh for the density and further k-points of its own for the field's response): 15 min on 16 vCPUs (Intel Xeon).", "r²SCAN DFPT Γ-point phonons, permittivity and Born charges with their ground state (11 atoms, 5×5×5 k-mesh, further k-points of its own for the field's response): 95 s on 16 vCPUs (AMD EPYC).", "Together these used 4.5 vCPU-hours."]}}